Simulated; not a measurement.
{"formula": "Ga2AlSb3", "space_group": "I-4m2", "property": "point defect", "of": {"defect": "Sb on Al's site"}, "method": {"name": "r²SCAN+rVV10 supercell at one k-point, searched from several starting structures in PBEsol, corrected for its size, and set against HSE06's band edges", "program": "VASP 6.6.1, with our DFT code for the band edges and the permittivity, and pydefect 0.10.1 for the correction", "known_error": "This sort of defect wasn't checked systematically, but donors' levels deeper than 0.1 eV were 0.4 eV from measured ones on average, and anion vacancies' 0.6 eV; formation energies were 0.5 eV off for Schottky and Frenkel pairs, nearly all in halides, and a like calculation of neutral oxygen vacancies was 0.8 eV off."}, "notes": ["Charges from +2 to −4 were calculated, in a supercell of 54 atoms whose images lie 13.0 Å apart. There, at one mean-value k-point, away from Γ, VASP relaxed 26 defect structures with PBEsol, and then, with r²SCAN+rVV10, the best at each charge that the defect held. A relaxation stops, often at its first step in the second functional, once it is predicted to gain under 4 meV more in the first or 8 meV in the second, and that gain is counted. One that runs out of steps may have up to 50 meV left. The size correction (after Kumagai and Oba) uses a static permittivity of 14.3 to 14.4 by axis.", "Only the nearest neighbours are listed, so longer bonds may be left out.", "The remaining notes are on the crystal's structure and ground state.", "Without spin–orbit coupling, a narrow gap in r²SCAN+rVV10 of a compound of Sb, Te, Hg or Tl can be too wide as well as too narrow.", "With spin–orbit coupling a gap in r²SCAN+rVV10 is usually too narrow, so it needn't be nearer the real one than the gap without."], "structure": {"cell": {"a": 4.329, "c": 18.37}, "sites": [["Ga", "4e", 0, 0, 0.3328], ["Al", "2a", 0, 0, 0], ["Sb", "2c", 0, 0.5, 0.25], ["Sb", "4f", 0, 0.5, 0.584]], "relaxed_in": "r²SCAN+rVV10", "starting_structure": "a guess, made by putting other elements into another crystal's structure, and relaxing or resizing it with learned potentials"}, "values": {"host_band_gap_eV": 1.18, "stable_charges": [2, 1, 0], "transition_levels": [{"charges": "+2/+1", "above_valence_band_eV": 0.33, "below_conduction_band_eV": 0.85}, {"charges": "+1/0", "above_valence_band_eV": 0.75, "below_conduction_band_eV": 0.43}], "formation_energy_with_fermi_level_at_valence_band_top_eV": {"+2": 0.59, "+1": 0.91, "0": 1.67, "-1": 2.88, "-2": 4.18, "-3": 5.66, "-4": 7.33}, "formation_energy_with_fermi_level_in_mid_gap_eV": 1.5, "growth_for_these_energies": {"favours_the_defect": "most", "chemical_potentials_from_elements_at_0_K_eV": {"Sb": 0.0, "Al": -0.47}, "in_equilibrium_with": ["elemental Sb", "solid AlSb from the Materials Project"]}, "opposite_growth": {"chemical_potentials_from_elements_at_0_K_eV": {"Sb": -0.41, "Al": -0.06}, "in_equilibrium_with": ["elemental Ga", "solid AlSb from the Materials Project", "solid GaSb from the Materials Project"], "adds_to_formation_energy_eV": 0.83}, "unpaired_electrons": {"+2": 0, "+1": 1, "0": 0}}, "ground_state": {"method": "r²SCAN+rVV10", "program": "our DFT code", "energy_above_hull_meV_per_atom": 3, "magnetic_order": "none"}, "notes_on_the_results": {"notes": ["Aligned by the mean electrostatic potential, HSE06's valence-band top lies 0.16 eV below r²SCAN+rVV10's, and its conduction-band bottom 0.19 eV above r²SCAN+rVV10's, whose gap is 0.83 eV with the supercell's settings. These values leave out spin–orbit coupling, which narrows the ground state's gap by 0.21 eV. Unless it is said below, a deep level stays put while those edges move, so its depth changes by that edge's shift.", "No negative state was found to be stable in the gap (though the crossing (0/−1) lies only 0.03 eV inside the conduction band).", "At a charge of +2, it has 4 Sb at 2.85 Å, where Al had 4 Sb at 2.66 Å. At a charge of +1, with one unpaired electron and 82% of the atoms' spin on five Sb, it has 4 Sb at 2.87 Å, where Al had 4 Sb at 2.66 Å. At a charge of 0, it has 3 Sb at 2.82 Å, 1 Al at 3.24 Å and 2 Ga at 3.35 to 3.42 Å, where Al had 4 Sb at 2.66 Å (of which 1 Sb is now 3.72 Å away), and lies 1.5 Å off the site.", "At a charge of −2 it or the atoms near it can rearrange, but the best such structure that was found misses being stable by 0.15 eV where it comes nearest: it has 1 Al at 2.81 Å and 4 Sb at 2.88 to 3.38 Å, where Al had 4 Sb at 2.66 Å, and lies 1.3 Å off the site, and one Sb atom has moved 1.3 Å away from the defect's site, and two Sb have formed a bond of 3.23 Å.", "These energies put the crystal 3 meV per atom above its competing phases of other formulas, which is within the functional's error, so it is taken as level with them, which narrows the chemical potentials' range or fixes them.", "At a charge of 0 the defect can capture a hole from the valence-band top, which frees 0.75 eV. Its luminescence isn't settled, since with the atoms held the charge of +1 didn't stay on the defect, so these numbers are only for information. The atoms then move, by 18.8 amu^½ Å in mass-weighted distance, and give 0.80 eV to phonons, which is more than that, so it gives off no light. By the forces that set off that motion, the phonons' mean energy is 5 meV, and so the Huang–Rhys factor is 163. The two states' parabolas cross 0.00 eV up, which is the classical barrier to capture without light. Any error in HSE06's gap passes into these energies."]}, "run_times": {"this_property": ["Our DFT code, r²SCAN single point, 2 runs (6 atoms): 6 s (64 k-points) and 9 s (243 k-points) on 4 vCPUs (AMD EPYC).", "Our DFT code, r²SCAN single point with band energies, 3 runs (6 atoms, 147 k-points): from 7 s (bands at 4 k-points) to 14 s (bands at 92 k-points) on 4 vCPUs (AMD EPYC), summing to 29 s.", "Our DFT code, HSE06 single point with band energies (6 atoms, 147 k-points, bands at 3 k-points): 72 s on 16 vCPUs (AMD EPYC).", "Our DFT code, r²SCAN DFPT Γ-point phonons, permittivity and Born charges with their ground state (6 atoms, 147 k-points, 1,176-point k-mesh for the density and further k-points of its own for the field's response): 53 s on 16 vCPUs (AMD EPYC).", "pydefect, finite-size charge corrections, 31 runs: 2 s each on 4 vCPUs (Intel Xeon), summing to 62 s.", "Its runs, timed or not, include those on the perfect crystal, and any on an element, but not those behind its hull of competing phases."]}}